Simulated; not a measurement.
{"formula": "Sc6SnS4", "space_group": "Cmcm", "property": "optical response and colour of a metal", "method": {"name": "r²SCAN", "program": "dft", "known_error": "In our tests on 21 metals, its reflectance near 633 nm missed the measured one by 4 percentage points in the median, but by 19 to 28 in copper, TiN and AuAl₂, and in an earlier test by 38 in VN."}, "notes": ["The spectrum is that of independent particles, without local fields or spin–orbit coupling. The free electrons' damping isn't calculated, but taken as 0.1 eV. The transitions between bands are smeared by 0.1 eV, and their lifetimes, which would smooth peaks and dips, are left out.", "A reflectance is a flat surface's at normal incidence, and the colour is that of its mirror reflection in daylight. They and ε are means over polarisations. The film is free-standing and has that mean ε, and the sunlight is AM1.5G. The sphere is far smaller than the wavelength, and a value for a range is a mean over photon energy.", "The lowest plasmon is taken as the first energy at which ε₁ rises through zero with an ε₂ under 2, or under 5 if that zero is sharp. The strongest peak of energy loss can lie far higher. Over 8 eV ε₁ often grazes zero, so the plasmon can be many eV wide, and another zero could have counted. Its energy hasn't been tested against measurement."], "structure": {"cell": {"a": 3.71, "b": 12.295, "c": 18.757}, "sites": [["Sc", "4a", 0, 0, 0], ["Sc", "4c", 0, 0.1463, 0.25], ["Sc", "8f", 0, 0.2729, 0.5842], ["Sc", "8f", 0, 0.4594, 0.1595], ["Sn", "4c", 0, 0.8299, 0.25], ["S", "8f", 0, 0.0916, 0.1219], ["S", "8f", 0, 0.3618, 0.0409]], "relaxed_in": "r²SCAN", "starting_structure": "a calculated one from the Alexandria database"}, "values": {"unscreened_plasma_energy_of_free_electrons_eV": 2.37, "least_unscreened_plasma_energy_over_polarisations_eV": 1.96, "polarisation_of_plasmon_and_onset": "along a", "lowest_plasmon_eV": 18.15, "interband_onset_eV": null, "reflectance_percent": {"450 nm": 37, "550 nm": 39, "633 nm": 58, "650 nm": 60}, "permittivity_at_633_nm": {"ε1": -5.9, "ε2": 7.3}, "interband_ε2": {"0.5 eV": 82, "0.75 eV": 44, "1 eV": 30, "1.25 eV": 25, "1.5 eV": 19, "2 eV": 6.9, "3 eV": 5.7, "5 eV": 6.0}, "plasmonic_quality_−ε1/ε2_at_633_nm": 0.8, "colour_CIELAB": {"L*": 72, "a*": 11, "b*": 8, "C*": 13}, "sunlight_absorbed_by_an_opaque_piece_percent": 43, "daylight_through_a_10_nm_film_percent": 52, "width_of_hyperbolic_range_eV": 0.0, "absorption_of_a_small_sphere_in_water_um2_per_um3": {"400 to 700 nm": 31, "700 to 1350 nm": 6.8}, "mean_interband_ε2_from_800_to_2500_nm": 36}, "ground_state": {"method": "r²SCAN", "program": "dft", "energy_above_hull_meV_per_atom": 12, "magnetic_order": "none"}, "notes_on_the_results": {"notes": ["The free electrons' plasma energy is 2.37 eV (2.9 along a, 2.1 along b and 2.0 along c). The plasmon is given for light polarised along a, where the crystal conducts best. That polarisation's ε₁ first rises through zero at 2.28 eV, but with an ε₂ of 6.9 that is too damped to count as a plasmon. The lowest zero that is sharp, or has little loss, is the plasmon at 18.15 eV.", "Up to 8 eV, the mean ε₂ of the transitions between bands has local peaks of 7.8 at 2.5 eV and 6.2 at 5.6 eV. For light polarised along a, the ε₂ of the transitions between bands is already over 1 at 0.3 eV, the lowest energy that is looked at, so no onset is given. A clear window, in which it stays under 1 just above the plasmon, is looked for only where the plasmon lies under 5 eV.", "At 633 nm, by axis, ε is −4.6 + 6.8i along a, −2.5 + 7.1i along b and −11 + 8.1i along c. Depending on the polarisation, it reflects 55% along a, 46% along b and 72% along c, a contrast of 26 points.", "Between 0.5 and 5 eV, a small sphere of it in water absorbs with its most prominent peak at 2.20 eV, where its cross-section for each volume is 34 μm² per μm³ and ε is −4.4 + 5.4i for the polarisation that absorbs most. By 5 eV that cross-section has risen further, to 46. The sphere's plasmon needs ε₁ near −3.5 and a small ε₂.", "From 7.10 eV to 7.66 eV, ε₁ is negative for one polarisation and positive for another, and that is the widest of several such stretches. But to count as hyperbolic it has to be larger in size than ε₂ in both, and no such range is 0.05 eV wide. Within that stretch it comes nearest at 7.36 eV, where ε is −0.35 + 5.2i along a, 0.35 + 5.2i along b and 0.74 + 6.0i along c."]}, "run_times": {"this_property": ["r²SCAN single point with independent-particle optics (22 atoms, 160 k-points, 289 bands, k·p interpolation between the k-points): 2.2 min on 16 vCPUs (AMD EPYC)."]}}